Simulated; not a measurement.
{"formula": "Cd2Sn2AsP3", "space_group": "C2", "property": "point defect", "of": {"defect": "Li on Cd's site"}, "method": {"name": "HSE06 supercell at one k-point, with the atoms held where r²SCAN+rVV10 left them after a search in PBEsol, and corrected for its size", "program": "VASP 6.6.1, with our DFT code for the band gap and the permittivities, and pydefect 0.10.1 for the correction"}, "notes": ["Charges from +1 to −1 were calculated, in a supercell of 48 atoms whose images lie 11.1 Å apart. There, at one mean-value k-point, away from Γ, VASP relaxed ten defect structures with PBEsol, and then, with r²SCAN+rVV10, the best at each charge that the defect held. A relaxation stops, often at its first step in the second functional, once it is predicted to gain under 4 meV more in the first or 8 meV in the second, and that gain is counted. One that runs out of steps may have up to 50 meV left. The size correction (after Kumagai and Oba) uses a static permittivity of 13.9 to 14.3 by axis.", "Only the nearest neighbours are listed, so longer bonds may be left out.", "A shallow level's depth isn't the hybrid's own, since the model takes its mass and permittivity from the study in r²SCAN."], "caution": "Some of these results are doubtful; see the notes after them.", "structure": {"cell": {"a": 13.079, "b": 5.939, "c": 5.977, "beta": 116.97}, "sites": [["Cd", "4c", 0.1297, 0, 0.8697], ["Sn", "4c", 0.1256, 0.511, 0.3785], ["As", "2a", 0, 0.2561, 0], ["P", "2b", 0, 0.751, 0.5], ["P", "4c", 0.2505, 0.2596, 0.7409]], "relaxed_in": "r²SCAN+rVV10", "starting_structure": "a calculated one from the Open Quantum Materials Database"}, "values": {"host_band_gap_eV": 0.97, "stable_charges": [0, -1], "transition_levels": [{"charges": "0/-1", "above_valence_band_eV": 0.02, "below_conduction_band_eV": 0.94, "kind": "shallow acceptor"}]}, "ground_state": {"method": "r²SCAN+rVV10", "program": "our DFT code", "energy_above_hull_meV_per_atom": 2, "magnetic_order": "none"}, "notes_on_the_results": {"notes": ["VASP then ran HSE06 on two of the defect's structures and on the perfect cell, with the atoms held. Those are the states that were stable in r²SCAN or might become so, and the hybrid hasn't tested any other charge. The valence-band top is the perfect cell's highest level, moved by r²SCAN's step from its k-point to the true top, and the gap of 1.0 eV is HSE06's by our DFT code. These values leave out spin–orbit coupling, which narrows the ground state's gap by 0.02 eV.", "As the Fermi level rises through the gap, the defect's charge goes from 0 to −1. (0/−1) is shallow: no deeper state of its hole was found, and a hydrogen-like model with a calculated band mass of 0.35 free-electron masses binds it by roughly 0.024 eV. No positive state was found to be stable in the gap.", "Counting from the valence-band top, the study from r²SCAN+rVV10's energies, in the same gap, has (0/−1) shallow, about 0.024 eV from the valence-band top by a hydrogen-like model.", "At a charge of −1, it has 3 P at 2.46 Å and 1 As at 2.52 Å, where Cd had 3 P at 2.56 Å and 1 As at 2.64 Å.", "In HSE06 some of the charge is in a band at a charge of 0, so that state is left out.", "These further numbers aren't settled. A state at a charge of 0 isn't counted, since some of the charge is in a band. If it is counted, then by HSE06's own states, at 0 and −1, (0/−1) lies 0.04 eV above the valence-band top. The energy of so spread a hole depends on the cell. At its one k-point, the perfect crystal's highest filled level lies 0.21 eV below the valence-band top, and the hole gains up to 0.11 eV by exchange with itself.", "The remaining notes are on the crystal's structure and ground state.", "At its size, the gap in r²SCAN+rVV10 is typically 20 to 40% too narrow, by our tests, and can be under half the real one."], "on_the_method": {"known_error": "Only two deep acceptors' levels were checked, which were 0.06 and 0.13 eV deeper than measured."}}, "run_times": {"this_property": ["Our DFT code, r²SCAN single point, 2 runs (8 atoms): 12 s (48 k-points) and 27 s (200 k-points) on 4 vCPUs.", "Our DFT code, r²SCAN single point with band energies, 2 runs (8 atoms, 128 k-points): 17 s (bands at 5 k-points) and 34 s (bands at 194 k-points) on 4 vCPUs (Intel Xeon 6975P-C).", "Our DFT code, HSE06 single point (8 atoms, 75 k-points): 68 s on 16 vCPUs (AMD EPYC).", "Our DFT code, r²SCAN single point with band energies (8 atoms, 5×5×5 k-mesh, bands at 4 k-points): 10 s on 4 vCPUs (Intel Xeon 6975P-C).", "Our DFT code, r²SCAN DFPT Γ-point phonons, permittivity and Born charges with their ground state (8 atoms, 200 k-points, further k-points of its own for the field's response): 20 min on 4 vCPUs (Intel Xeon Platinum 8259CL).", "pydefect, finite-size charge corrections, 10 runs: 2 to 5 s each on 4 vCPUs, summing to 39 s.", "Its runs, timed or not, include those on the perfect crystal, and the semilocal search for the defect's structures."]}}